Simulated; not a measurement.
{"formula": "BeCN2", "space_group": "I-42d", "property": "point defect", "of": {"defect": "Sc on Be's site"}, "method": {"name": "HSE06 supercell at one k-point, with the atoms held where r²SCAN left them after a search in PBEsol, and corrected for its size", "program": "VASP 6.6.1, with our DFT code for the band gap and the permittivities, and pydefect 0.10.1 for the correction", "known_error": "Twenty donors' levels were 0.13 eV from measured ones on average, but the eight deeper than 0.1 eV were 0.3 off and the worst 1.2."}, "notes": ["Charges from +1 to −3 were calculated, in a supercell of 128 atoms whose images lie 10.9 Å apart. There, at one mean-value k-point, away from Γ, VASP relaxed 19 defect structures with PBEsol, and then, with r²SCAN, the best at each charge that the defect held. A relaxation stops, often at its first step in the second functional, once it is predicted to gain under 4 meV more in the first or 8 meV in the second, and that gain is counted. One that runs out of steps may have up to 50 meV left. The size correction (after Kumagai and Oba) uses a static permittivity of 5.3 to 9.0 by axis.", "VASP then ran HSE06 on five of the defect's structures and on the perfect cell, with the atoms held. Those are the states that were stable in r²SCAN or might become so, with any other spin that lay lowest in PBEsol but that neither of the two could hold, and the hybrid hasn't tested any other charge. The valence-band top is the perfect cell's highest level, moved by r²SCAN's step from its k-point to the true top, and the gap of 5.8 eV is HSE06's by our DFT code.", "Only the nearest neighbours are listed, so longer bonds may be left out.", "The remaining notes are on the crystal's structure and ground state.", "The gap in r²SCAN is typically 20 to 30% too narrow, by our tests."], "caution": "Some of these results are doubtful; see the notes after them.", "structure": {"cell": {"a": 7.723, "c": 5.052}, "sites": [["Be", "8d", 0.0525, 0.25, 0.125], ["C", "8d", 0.5625, 0.25, 0.125], ["N", "16e", 0.0708, 0.6977, 0.3977]], "relaxed_in": "r²SCAN", "starting_structure": "a guess, made by putting other elements into another crystal's structure, and relaxing or resizing it with learned potentials"}, "values": {"host_band_gap_eV": 5.8, "stable_charges": [1, -1, -2, -3], "transition_levels": [{"charges": "+1/-1", "above_valence_band_eV": 3.65, "below_conduction_band_eV": 2.16}, {"charges": "-1/-2", "above_valence_band_eV": 5.31, "below_conduction_band_eV": 0.5}, {"charges": "-2/-3", "above_valence_band_eV": 5.53, "below_conduction_band_eV": 0.27}]}, "ground_state": {"method": "r²SCAN", "program": "our DFT code", "energy_above_hull_meV_per_atom": 61, "magnetic_order": "none"}, "notes_on_the_results": {"notes": ["As the Fermi level rises through the gap, the defect's charge goes from +1 to −1, then −2, then −3. (+1/−1) lies 3.65 eV above the valence-band top and 2.16 eV below the conduction-band bottom. It takes more than one electron at once (negative U), and there the charge 0 lies 0.18 eV higher. (−1/−2) lies 5.31 eV above the valence-band top and 0.50 eV below the conduction-band bottom. (−2/−3) lies 5.53 eV above the valence-band top and 0.27 eV below the conduction-band bottom.", "Counting from the valence-band top, the study from r²SCAN's energies, in the same gap, has (+1/−1) at 3.62 eV; (−1/−2) at 5.25 eV; (−2/−3) at 5.54 eV.", "At a charge of +1, it has 4 N at 2.04 to 2.11 Å, where Be had 4 N at 1.72 to 1.78 Å. At a charge of −1, it has 4 N at 2.12 to 2.23 Å and 2 C at 2.20 to 2.57 Å, where Be had 4 N at 1.72 to 1.78 Å and 1 C at 2.45 Å (of which 1 N is now 2.66 Å away), and lies 0.9 Å off the site. At a charge of −2, with one unpaired electron and 79% of the atoms' spin on one Sc, one N and one C, it has 4 N at 2.14 to 2.23 Å and 2 C at 2.17 to 2.25 Å, where Be had 4 N at 1.72 to 1.78 Å (of which 1 N is now 2.78 Å away), and lies 0.9 Å off the site. At a charge of −3, it has 3 C at 2.10 to 2.61 Å, 4 N at 2.15 to 2.27 Å and 1 Be at 2.69 Å, where Be had 4 N at 1.72 to 1.78 Å and 1 C at 2.68 Å (of which 1 N is now 2.85 Å away), and lies 1.0 Å off the site, and one N atom has moved 0.7 Å away from the defect's site.", "Where Sc has a partly filled d or f shell, its levels are less sure, since its structures and spins come from semilocal functionals, and a hybrid too can misplace such a shell. That near the conduction-band bottom, and at so high a charge, (−2/−3) may not lie in the gap at all, given the error of the correction for the cell's size.", "The charge −2 is stable by only 0.11 eV, which is within this method's error, so it may not be stable at all. In the study in r²SCAN, the last electron at a charge of −2 and −3 is bound hardly more deeply, if at all, than one that traps itself in the perfect crystal, which gains 1.07 eV with its self-interaction avoided. So it may belong or pass to the host, and those charges may not be stable. HSE06 often makes so wide a gap too narrow, by a few tenths of an eV or, in the widest, by over 2 eV, so levels may lie further from one edge or both than is given, and one just inside the true gap may be missed.", "The remaining notes are on the crystal's structure and ground state.", "The crystal lies 61 meV per atom above another structure of this formula, one from our own calculations in space group Cmc2_1."]}, "run_times": {"this_property": ["Our DFT code, r²SCAN single point (16 atoms, 81 k-points): 6 s on 4 vCPUs (AMD EPYC).", "Our DFT code, HSE06 single point with band energies (16 atoms, 45 k-points, bands at 3 k-points): 34 s on 16 vCPUs (AMD EPYC).", "Our DFT code, r²SCAN single point with band energies (16 atoms, 6×6×6 k-mesh, bands at 4 k-points): 9 s on 4 vCPUs (AMD EPYC).", "Our DFT code, r²SCAN DFPT Γ-point phonons, permittivity and Born charges with their ground state (16 atoms, 81 k-points, further k-points of its own for the field's response): 21 s on 16 vCPUs (AMD EPYC).", "pydefect, finite-size charge corrections, 24 runs: 2 to 3 s each on 4 vCPUs, summing to 63 s.", "Its runs, timed or not, include those on the perfect crystal, and the semilocal search for the defect's structures."]}}